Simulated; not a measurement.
{"subject": "Segregation of Mg in place of Sc to the Σ11 (113)[1-10] symmetric tilt boundary of Al3Sc (L12)", "series": ["Guests in place of Sc at the Σ11 (113)[1-10] symmetric tilt boundary of Al3Sc (L12), in which the guest changes", "Mg in place of Sc at the grain boundaries of Al3Sc (L12), in which the boundary changes"], "method": "Plane-wave PAW r²SCAN, at a cutoff of 330 eV, with no spin–orbit coupling, zero-point energy or entropy. The periodic cell has 176 sites and one guest for every 1.11 nm² of the boundary, 10.0 Å from its images. Its size is fixed, and its second boundary, whose atoms are held, is 13.8 Å away. The learned potential PET-MAD proposed forms at the boundary from 34 starts. r²SCAN relaxed 4 of those forms, mostly the likeliest to be lowest. The perfect crystal, in a cell of 108 sites, was searched likewise. Throughout, the perfect crystal included, the guest replaces one Sc atom. It may prefer another sort of site, which isn't compared here. A guest beside a vacancy wasn't tried, and a large one may lie lower there. Relaxations ran to 0.015 eV/Å, looser than the program's default, on 4 k-points with a Gaussian smearing of 0.25 eV. Each energy is a single point on 18 k-points, at a smearing of 0.15 eV, with a search for lower electronic states, extrapolated to no smearing. In those the program solves a few k-points and interpolates to the rest, which isn't its default, and the search's trials take a coarser mesh. The other cells' meshes are about as dense. The other methods are such single points on r²SCAN's lowest structures, scaled to their own volume of Al3Sc: PBEsol (300 eV, lengths × 0.9961) and RPBE (300 eV, lengths × 1.0128). Neighbours are an element's atoms up to 1.25 times as far as its nearest. A segregation energy is a form's energy less that of the guest's lowest form in the perfect crystal, so a negative one means that the boundary binds it. Whether the guest would dissolve or precipitate isn't tested.", "known_errors": "In our tests on 6 cases in conducting compounds, twice the area moved the lowest segregation energy by 0.03 eV on average (3% of the mean size, and at most 0.05 eV), and the change in the work of separation by 0.02 eV on average (2% of the mean size, and at most 0.03 eV). Harder searches on other potentials found a form over 0.05 eV lower, in the bulk or at the boundary, in 1 of 20 random cases, and on the faces in 1 of 20. The wider cells were of NiAl, RuAl and TiN, the searches were in those, ZrN and TaN, and neither had a silicide or an antisite.", "lab_check": "Too few measurements could be compared to pass or fail our segregation energies in conducting compounds. Against the only one, a loosely measured free energy in NiAl, r²SCAN bound the guest too strongly, by 438% of the measured size.", "clean_boundary": {"method": "r²SCAN", "crystal": "L12", "sigma": 11, "disorientation_deg": 50.48, "energy_J_m2": 0.538, "excess_volume_A": 0.29, "work_of_separation_J_m2": 2.57, "roomiest_hole_radius_A": 2.23, "roomiest_hole_radius_in_the_bulk_A": 2.04, "repeat_in_coincidence_cells": 1, "found_by": "A search of 1,468 trials on interatomic potentials, ranked by the learned PET-MAD, varied the grains' slide, the boundary's number of atoms and its repeat, at the crystal's composition. r²SCAN relaxed the lowest candidates, and this is the lowest of those that ended soundly, or the simplest that ties with it."}, "in_the_perfect_crystal": [{"form": "in place of Sc", "r²SCAN": {"site_without_the_guest": {"neighbours": "12 Al at a mean 2.89 Å", "Voronoi_volume_A3": 17.1}, "guest_to_neighbours_A": {"Al": [2.88, 2.88, 2.88, 2.88, 2.88, 2.88, 2.88, 2.88, 2.88, 2.88, 2.89, 2.89]}, "guest_Voronoi_volume_A3": 17.0, "largest_move_of_the_host_A": 0.01, "guest_Bader_charge_e": 1.59}}], "at_the_boundary": [{"form": "in place of Sc, 1.5 Å from the plane", "such_places_per_nm2": 3.61, "r²SCAN": {"site_without_the_guest": {"neighbours": "10 Al at a mean 2.91 Å and 1 Sc at a mean 2.94 Å", "Voronoi_volume_A3": 18.3}, "guest_to_neighbours_A": {"Al": [2.82, 2.82, 2.86, 2.87, 2.87, 2.87, 2.87, 2.99, 2.99, 3.1], "Sc": [2.88]}, "guest_Voronoi_volume_A3": 18.1, "largest_move_of_the_host_A": 0.04, "guest_Bader_charge_e": 1.5, "segregation_energy_eV": -0.67}}, {"form": "in place of Sc, on the plane (the roomiest site)", "such_places_per_nm2": 1.81, "r²SCAN": {"site_without_the_guest": {"neighbours": "12 Al at a mean 2.95 Å", "Voronoi_volume_A3": 18.6}, "guest_to_neighbours_A": {"Al": [2.88, 2.88, 2.89, 2.89, 2.95, 2.95, 2.95, 2.95, 3.02, 3.02, 3.03, 3.03]}, "guest_Voronoi_volume_A3": 18.5, "largest_move_of_the_host_A": 0.03, "guest_Bader_charge_e": 1.59, "segregation_energy_eV": -0.16}}, {"form": "in place of Sc, 2.6 Å from the plane", "such_places_per_nm2": 3.61, "r²SCAN": {"site_without_the_guest": {"neighbours": "12 Al at a mean 2.90 Å", "Voronoi_volume_A3": 17.3}, "guest_to_neighbours_A": {"Al": [2.82, 2.86, 2.86, 2.89, 2.89, 2.89, 2.89, 2.93, 2.94, 2.94, 2.94, 2.94]}, "guest_Voronoi_volume_A3": 17.2, "largest_move_of_the_host_A": 0.03, "guest_Bader_charge_e": 1.59, "segregation_energy_eV": 0.0}}, {"form": "in place of Sc, 3.8 Å from the plane (the tightest site)", "such_places_per_nm2": 3.61, "r²SCAN": {"site_without_the_guest": {"neighbours": "12 Al at a mean 2.89 Å", "Voronoi_volume_A3": 17.1}, "guest_to_neighbours_A": {"Al": [2.87, 2.87, 2.87, 2.88, 2.88, 2.88, 2.88, 2.88, 2.9, 2.9, 2.9, 2.9]}, "guest_Voronoi_volume_A3": 17.0, "largest_move_of_the_host_A": 0.03, "guest_Bader_charge_e": 1.59, "segregation_energy_eV": 0.05}}], "lowest_form": {"segregation_energy_eV": {"r²SCAN": -0.67, "PBEsol": -0.66, "RPBE": -0.59}, "agreement": "The methods agree on the sign. In r²SCAN, PBEsol and RPBE the boundary binds the guest. They span 0.08 eV, or 12% of the largest."}, "cohesion": {"method": "The cell is parted at the weakest cut that was found for the clean boundary (others may be as weak) by 13 Å of vacuum, with a dipole correction, and relaxed. The change in the work of separation is the guest's energy on the faces less that in its lowest form at the boundary (Rice and Wang's measure), so a positive one strengthens it and a negative one embrittles it. This is ideal brittle parting, with no plasticity, and it matters only as far as the guest gathers there. r²SCAN relaxed 2 of the potential's forms on the faces.", "lab_check": "Too few measurements could be compared to pass or fail our changes to cohesion in conducting compounds. r²SCAN had the right sign for 0 of 2 guests that mechanical tests find to strengthen NiAl's boundaries, or for 2 of 2 with the guest left where the cut finds it. No other compound was checked.", "with_the_guest_in_its_lowest_form_on_or_just_under_either_face": {"form": "in place of Sc, in the outermost plane of a face that ends in Al and Sc", "r²SCAN": {"site_without_the_guest": {"neighbours": "7 Al at a mean 2.88 Å"}, "guest_to_neighbours_A": {"Al": [2.87, 2.91, 2.92, 2.96, 2.96, 2.97, 2.97]}, "largest_move_of_the_host_A": 0.06, "guest_Bader_charge_e": 1.4, "change_in_work_function_eV": 0.11, "segregation_energy_eV": -1.24}, "change_in_work_of_separation_eV_per_guest": {"r²SCAN": -0.56, "PBEsol": -0.63, "RPBE": -0.5}, "at_this_coverage": {"r²SCAN": {"J_m2": -0.08, "percent_of_the_clean_work": -3.2}}, "agreement": "The methods agree on the sign. In r²SCAN, PBEsol and RPBE it lowers the work of separation of the boundary. They span 0.13 eV, or 21% of the largest."}, "with_the_guest_left_where_that_cut_finds_it": "the same form"}, "structure": {"about": "The lowest form at the boundary, relaxed in r²SCAN, in Å, from the guest outwards. The boundary is normal to z.", "cell": [[11.559, 0.0, 0.0], [-2.89, 9.584, 0.0], [0.0, 0.0, 27.679]], "atoms": "Mg 0.00 0.00 0.00; Al 1.45 -0.43 -2.38; Al -1.45 -0.42 -2.38; Al 0.00 -2.63 -1.12; Al -1.45 2.22 -1.09; Al 1.45 2.22 -1.09; Al 2.87 0.01 0.07; Al -2.87 0.02 0.07; Sc -0.01 0.03 2.88; Al 1.48 -2.17 1.44; Al -1.49 -2.17 1.44; Al 0.00 2.75 1.44; Sc 0.00 1.77 -3.59; Al 2.89 0.02 2.82; Al -2.91 0.02 2.83; Sc -2.90 -2.59 -1.17; Sc 2.90 -2.59 -1.17; Sc 2.90 2.60 1.45; Sc -2.90 2.61 1.45; Al -0.01 -2.62 3.99; Al 1.44 2.23 3.98; Al -1.46 2.23 3.98; Al 0.00 -0.85 -4.85; Al 2.88 1.75 -3.59; Al -2.89 1.75 -3.60; Al 1.44 -3.04 -3.61; Al -1.44 -3.04 -3.61; Al -1.45 -4.74 0.09; Al 1.45 -4.74 0.09; Al 0.00 4.36 -2.35; Al 4.33 -0.42 -2.40; Al -4.33 -0.42 -2.40; Al 4.32 2.23 -1.10; Al -4.32 2.23 -1.10; Al 4.30 -2.14 1.45; Al -4.31 -2.14 1.45; Al 1.44 -0.42 5.28; Al -1.45 -0.42 5.29; Sc 2.88 -2.57 4.06; Sc -2.89 -2.57 4.06; Al 1.45 -4.73 2.80; Al -1.47 -4.74 2.80; Sc 2.89 -0.86 -4.86; Sc -2.89 -0.86 -4.86; Sc -2.89 4.37 -2.39; Sc 2.89 4.38 -2.39; Sc -5.78 0.03 -0.01; Al 4.32 2.23 4.00; Al -4.33 2.23 4.00; Al 1.44 1.32 -6.08; Al -1.45 1.32 -6.08; Al 1.44 3.93 -4.85; Al -1.45 3.93 -4.85; Al 4.33 -3.04 -3.62; Al -4.34 -3.04 -3.62; Al 4.32 -4.74 0.10; Al -4.33 -4.74 0.10; Al 5.78 -2.62 -1.11; Sc 5.77 0.02 2.92; Al -5.78 2.71 1.45; Sc -0.01 1.76 6.48; Al -0.01 4.37 5.25; Al 4.32 -0.42 5.30; Al -4.34 -0.42 5.30; Al 4.32 -4.72 2.80; Sc 0.00 -3.47 -6.08; Al -4.33 -4.73 2.80; Sc -5.78 1.76 -3.58; Al 2.88 1.76 6.49; Al -2.90 1.76 6.49; Al 1.43 -3.03 6.51; Al -1.45 -3.04 6.51; Sc 2.88 4.37 5.28; Sc -2.89 4.38 5.27; Al 5.77 -2.63 4.01; Al 2.89 -3.48 -6.08; Al 1.45 -1.29 -7.32; Al -1.45 -1.29 -7.32; Al -2.89 -3.48 -6.08; Al 4.34 1.32 -6.08; Al -4.34 1.32 -6.08; Al 5.78 -0.85 -4.86; Al 4.34 3.93 -4.85; Al -4.34 3.93 -4.86; Al -5.78 4.37 -2.36; Al 0.00 -0.85 7.75; Sc 0.00 3.49 -7.35; Sc 2.88 -0.86 7.75; Sc -2.89 -0.86 7.75; Al 4.33 -3.04 6.51; Al -4.34 -3.04 6.51; Al 4.33 -1.29 -7.32; Al -4.34 -1.29 -7.32; Al 0.00 0.88 -8.58; Al 2.89 3.50 -7.34; Al -2.89 3.50 -7.34; Al 1.44 3.93 7.75; Al -1.45 3.93 7.74; Sc -5.78 1.76 6.49; Al -5.78 4.37 5.26; Sc 2.89 0.88 -8.55; Sc -2.89 0.88 -8.55; Sc 5.78 -3.47 -6.08; Al 1.44 1.33 8.98; Al -1.45 1.33 8.98; Al 1.44 -3.91 -8.54; Al -1.44 -3.91 -8.54; Sc -0.01 -3.47 8.98; Al 4.33 3.93 7.75; Al -4.34 3.93 7.75; Al 5.77 -0.85 7.76; Sc 0.00 -1.76 -9.78; Sc -5.78 3.49 -7.35; Al 2.88 -3.48 8.97; Al -2.89 -3.48 8.97; Al 4.33 1.33 8.98; Al -4.34 1.33 8.98; Al 4.33 -3.91 -8.54; Al -4.34 -3.91 -8.54; Al -5.78 0.88 -8.58; Al 2.89 -1.70 -9.83; Al -2.89 -1.70 -9.83; Al 1.45 3.02 -9.84; Al -1.45 3.02 -9.84; Al 1.44 -1.29 10.22; Al -1.45 -1.29 10.22; Sc 0.00 3.49 10.24; Al 1.43 0.40 -11.04; Al -1.44 0.40 -11.04; Al 4.32 3.02 -9.84; Al -4.33 3.02 -9.84; Al 4.33 -1.29 10.22; Al -4.34 -1.29 10.22; Al 2.89 3.50 10.24; Al -2.89 3.50 10.23; Sc 5.77 -3.47 8.98; Sc 5.78 -1.76 -9.77; Al 0.00 0.88 11.48; Al 0.00 -4.35 -11.00; Sc 2.89 0.88 11.45; Sc -2.89 0.88 11.45; Al 4.34 0.40 -11.04; Al -4.35 0.40 -11.04; Sc 2.89 -4.36 -10.92; Sc -2.89 -4.36 -10.92; Al 1.44 -3.91 11.43; Al -1.45 -3.91 11.43; Sc -5.78 3.49 10.24; Al 0.00 2.54 -12.39; Al 1.41 -2.19 -12.39; Al -1.41 -2.19 -12.39; Sc 0.00 -1.76 12.67; Al 4.33 -3.91 11.43; Al -4.34 -3.91 11.43; Al -5.78 0.88 11.48; Sc 2.89 2.66 -12.39; Sc -2.89 2.66 -12.39; Al 2.89 -1.70 12.73; Al -2.89 -1.70 12.73; Al 1.45 3.02 12.73; Al -1.46 3.02 12.73; Al 5.78 -4.35 -11.00; Al 4.36 -2.19 -12.39; Al -4.37 -2.19 -12.39; Al 4.32 3.02 12.73; Al -4.33 3.02 12.73; Al 1.43 0.40 -13.74; Al -1.44 0.40 -13.74; Al -5.78 2.54 -12.39; Sc 5.78 -1.76 12.67; Al 4.34 0.40 -13.74; Al -4.35 0.40 -13.74; Al 0.00 -4.35 -13.78; Sc 2.89 -4.36 13.82; Sc -2.89 -4.36 13.82; Al 5.78 -4.35 -13.78"}, "run_times": ["relaxations with the learned potential PET-MAD, which propose the guest's sites, 3 runs (108 to 176 atoms): 67 to 175 s each on 16 vCPUs (AMD EPYC).", "r²SCAN relaxation, 12 runs (108 to 176 atoms): 29 to 400 s each on 8 vCPUs (AMD EPYC, AMD EPYC 9755, Intel Xeon).", "r²SCAN single point, with a search for lower electronic states, in the DFT code, 2 runs (108 atoms): 216 to 250 s each on 8 vCPUs (AMD EPYC).", "PBEsol stresses of the perfect crystal, for its lattice, in the DFT code (4 atoms): 5 s on 16 vCPUs (AMD EPYC).", "PBEsol single point, with a search for lower electronic states, in the DFT code, 2 runs (108 atoms): 84 to 110 s each on 8 vCPUs (AMD EPYC).", "RPBE stresses of the perfect crystal, for its lattice, in the DFT code (4 atoms): 5 s on 16 vCPUs (AMD EPYC).", "RPBE single point, with a search for lower electronic states, in the DFT code, 2 runs (108 atoms): 97 to 101 s each on 8 vCPUs (AMD EPYC).", "r²SCAN single point, with a search for lower electronic states, in the DFT code, 5 runs (176 atoms): 719 to 1,628 s each on 16 vCPUs (AMD EPYC, AMD EPYC 9755, Intel Xeon).", "PBEsol single point, with a search for lower electronic states, in the DFT code, 2 runs (176 atoms): 26 to 29 s each on one H100.", "PBEsol single point, with a search for lower electronic states, in the DFT code, 2 runs (176 atoms): 17 to 23 s each on one H200.", "RPBE single point, with a search for lower electronic states, in the DFT code, 2 runs (176 atoms): 23 to 25 s each on one H100.", "RPBE single point, with a search for lower electronic states, in the DFT code, 2 runs (176 atoms): 30 s each on one H200.", "r²SCAN single point, with a search for lower electronic states, in the DFT code (176 atoms): 45 s on one H200.", "r²SCAN single point, with a search for lower electronic states, in the DFT code (176 atoms): 49 s on one H100."]}